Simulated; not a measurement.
{"formula": "C10H3Cl6NO", "space_group": "P2_1", "property": "band gap", "method": {"name": "HSE06, without phonons or spin–orbit coupling, but for the values that name the coupling", "program": "dft", "known_error": ""}, "notes": ["Coordinates of k are in the reciprocal axes of the conventional cell."], "values": {"band_gap_eV": 3.94, "gap_type": "direct", "valence_top_at": "zone-boundary point k = (0, 0, 0.5)", "conduction_bottom_at": "zone-boundary point k = (0, 0, 0.5)", "least_direct_gap_eV": 3.94, "band_gap_with_spin_orbit_eV": 3.94}, "structure": {"cell": {"a": 8.721, "b": 7.666, "c": 9.806, "beta": 98.86}, "sites": [["C", "2a", 0.0038, 0.0232, 0.1012], ["C", "2a", 0.0844, 0.025, 0.986], ["C", "2a", 0.1098, 0.9969, 0.2181], ["C", "2a", 0.2388, 1, 0.0364], ["C", "2a", 0.3107, 0.3783, 0.5927], ["C", "2a", 0.36, 0.5518, 0.6084], ["C", "2a", 0.3975, 0.9488, 0.2628], ["C", "2a", 0.4046, 0.2415, 0.6462], ["C", "2a", 0.4489, 0.7767, 0.281], ["C", "2a", 0.493, 0.0856, 0.3178], ["H", "2a", 0.095, 0.9877, 0.3248], ["H", "2a", 0.2611, 0.6791, 0.1815], ["H", "2a", 0.3644, 0.1081, 0.6338], ["O", "2a", 0.3621, 0.6416, 0.2278], ["N", "2a", 0.2541, 0.9813, 0.1776], ["Cl", "2a", 0.0068, 0.0469, 0.8166], ["Cl", "2a", 0.1288, 0.3296, 0.5064], ["Cl", "2a", 0.1923, 0.5453, 0.9075], ["Cl", "2a", 0.2396, 0.7203, 0.5457], ["Cl", "2a", 0.3933, 0.991, 0.9521], ["Cl", "2a", 0.4284, 0.2942, 0.2875]], "relaxed_in": "r²SCAN+rVV10", "starting_structure": "a measured one from the Crystallography Open Database"}, "ground_state": {"method": "r²SCAN+rVV10", "program": "dft", "energy_above_hull_meV_per_atom": 225, "band_gap_eV": 3.15, "magnetic_order": "none"}, "notes_on_the_results": {"notes": ["The valence bands are as high at Γ, to within 0.01 eV.", "Spin–orbit coupling doesn't change the gap in r²SCAN on this structure, and so is taken not to change HSE06's."]}, "run_times": {"this_property": ["HSE06 single point with band energies (42 atoms, 8 k-points, bands at 4 k-points): 25 s on 16 vCPUs (AMD EPYC).", "r²SCAN single point, 2 runs (42 atoms): 15 s (18 k-points) and 16 s (60 k-points) on 16 vCPUs.", "r²SCAN single point with band energies, 2 runs (42 atoms, 18 k-points): 13 s (bands at 22 k-points) and 72 s (bands at 68 k-points) on 16 vCPUs.", "r²SCAN+SOC single point with band energies (42 atoms, 18 k-points, with a search for the band edges over many further k-points): 4.0 min on 16 vCPUs (Intel Xeon).", "Together these used 1.7 vCPU-hours.", "Of these, the runs added for a study of the band edges with spin–orbit coupling (methods run: r²SCAN, r²SCAN+SOC) used 95 vCPU-minutes.", "A calculation may also rest on runs that weren't added for it."]}}